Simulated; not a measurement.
{"formula": "Rb3AlS3", "space_group": "C2/m", "property": "band gap", "method": {"name": "HSE06, without phonons or spin–orbit coupling, but for the values that name the coupling", "program": "dft", "known_error": "In our tests on 150 semiconductors to which it gave 1 to 4 eV, HSE06 missed the measured gap by 0.3 eV on average, and was up to about 1 eV too narrow in ionic ones."}, "notes": ["Coordinates of k are in the reciprocal axes of the conventional cell."], "values": {"band_gap_eV": 3.83, "gap_type": "indirect", "valence_top_at": "zone-boundary point k = (0, 1, 0)", "conduction_bottom_at": "Γ", "least_direct_gap_eV": 3.87, "least_direct_gap_at": "Γ", "band_gap_with_spin_orbit_eV": 3.83}, "structure": {"cell": {"a": 8.707, "b": 13.052, "c": 7.788, "beta": 103.65}, "sites": [["Rb", "4g", 0, 0.1789, 0], ["Rb", "4h", 0, 0.2599, 0.5], ["Rb", "4i", 0.3866, 0, 0.1472], ["Al", "4i", 0.1611, 0, 0.6476], ["S", "4i", 0.1028, 0, 0.3416], ["S", "8j", 0.2141, 0.3599, 0.2284]], "relaxed_in": "r²SCAN+rVV10", "starting_structure": "a calculated one, made by putting other elements into a structure from the Materials Project or the Crystallography Open Database and relaxing it with the learned potential PET-OMat"}, "ground_state": {"method": "r²SCAN+rVV10", "program": "dft", "energy_above_hull_meV_per_atom": 0, "band_gap_eV": 3.21, "magnetic_order": "none"}, "notes_on_the_results": {"notes": ["Spin–orbit coupling doesn't change the gap in r²SCAN on this structure, and so is taken not to change HSE06's."]}, "run_times": {"this_property": ["HSE06 single point with band energies (14 atoms, 18 k-points, bands at 4 k-points): 16 s on 16 vCPUs (AMD EPYC).", "r²SCAN single point (14 atoms, 3×3×3 k-mesh): 9 s on 4 vCPUs (AMD EPYC).", "r²SCAN single point (14 atoms, 96 k-points): 7 s on 16 vCPUs (AMD EPYC).", "r²SCAN single point with band energies (14 atoms, 3×3×3 k-mesh, bands at 44 k-points): 8 s on 16 vCPUs (AMD EPYC).", "r²SCAN single point with band energies (14 atoms, 3×3×3 k-mesh, bands at 10 k-points): 9 s on 4 vCPUs (AMD EPYC).", "r²SCAN+SOC single point with band energies (14 atoms, 3×3×3 k-mesh, with a search for the band edges over many further k-points): 12 s on 16 vCPUs (Intel Xeon).", "Together these used 13 vCPU-minutes.", "Of these, the runs added for a study of the band edges with spin–orbit coupling (methods run: r²SCAN, r²SCAN+SOC) used 8.4 vCPU-minutes.", "A calculation may also rest on runs that weren't added for it."]}}